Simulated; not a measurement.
{"formula": "BaAgBiS3", "space_group": "P2_1/m", "property": "effective masses", "method": {"name": "r²SCAN+rVV10 without spin–orbit coupling or phonons, as the bare bands' conductivity masses, averaged over each edge's carriers at 300 K", "program": "The DFT code and BoltzTraP2 26.3.1", "known_error": "Without spin–orbit coupling, masses in compounds of Tl, Pb, Bi, Po or At can be far off, and in our tests on two lead chalcogenides were about four times the measured ones or more."}, "notes": ["A carrier's mass is the harmonic mean over directions.", "The distance to the next band is the least at one k-point, among the states within 0.1 eV of the edge.", "Spin–orbit coupling on its heavy atoms can change the masses markedly.", "Values are capped at 50 mₑ. A heavier mass is only rough, and the interpolation's noise can make it far too light.", "Coordinates of k are in the reciprocal axes of the conventional cell.", "The remaining notes are on the crystal's structure and ground state.", "r²SCAN+rVV10 puts Cu's and Ag's filled d levels too high, so such a compound's gap is typically 0.6 to 1.1 eV too narrow, and can close.", "With spin–orbit coupling a gap in r²SCAN+rVV10 is usually too narrow, so it needn't be nearer the real one than the gap without."], "values": {"electron_mass_mₑ": 0.42, "electron_masses_by_direction_mₑ": {"along b": 0.19, "at 4° from a": 0.6, "at 4° from the normal to the ab plane": 9.8}, "electron_density_of_states_mass_mₑ": 0.95, "effective_density_of_conduction_states_at_300_K_per_cm3": 2.3e+19, "conduction_bottom_at": "zone-boundary point k = (0.5, 0, −0.5)", "distance_to_the_next_conduction_band_eV": 0.45, "hole_mass_mₑ": 1.6, "hole_masses_by_direction_mₑ": {"along b": 0.58, "along a": 9.6, "normal to the ab plane": "over 50"}, "hole_density_of_states_mass_mₑ": 4.0, "effective_density_of_valence_states_at_300_K_per_cm3": 2e+20, "valence_top_at": "zone-boundary point k = (0, 0, 0.5)", "distance_to_the_next_valence_band_eV": 0.19}, "structure": {"cell": {"a": 8.448, "b": 4.158, "c": 9.164, "beta": 105.39}, "sites": [["Ag", "2e", 0.0899, 0.25, 0.0905], ["Ba", "2e", 0.2024, 0.25, 0.7476], ["Bi", "2e", 0.6761, 0.25, 0.6563], ["S", "2e", 0.103, 0.25, 0.3761], ["S", "2e", 0.554, 0.25, 0.3436], ["S", "2e", 0.7582, 0.25, 0.9818]], "relaxed_in": "r²SCAN+rVV10", "starting_structure": "a calculated one from the Alexandria database"}, "ground_state": {"method": "r²SCAN+rVV10", "program": "dft", "energy_above_hull_meV_per_atom": 22, "magnetic_order": "none"}, "notes_on_the_results": {"notes": ["Holes, whose edge lies at the zone-boundary point k = (0, 0, 0.5): 0.58 mₑ along b, 9.63 along a and 99 normal to the ab plane, with a harmonic mean of 1.64. Their density-of-states mass, with all bands and valleys, is 3.98 mₑ. At the edge's own wavevector, the next band lies 0.34 eV lower. Among the states within 0.1 eV of the edge, that vertical distance falls to about 0.19 eV."]}, "run_times": {"this_property": ["r²SCAN+rVV10 single point with band energies, 6 runs (12 atoms, 36 k-points): from 8 s (bands at 52 k-points) to 24 s (bands at 320 k-points) on 16 vCPUs (AMD EPYC), summing to 1.7 min.", "BoltzTraP2, band interpolation and Boltzmann transport (12 atoms, 3 bands, 682 irreducible k-points): 30 s on 4 vCPUs (AMD EPYC).", "Together these used 29 vCPU-minutes."]}}